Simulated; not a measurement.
{"formula": "Pb(AsF6)2", "space_group": "P-4m2", "property": "band gap under pressure", "method": {"name": "r²SCAN+rVV10, from cells of slightly less and more volume with the shape and atoms relaxed, at 0 K", "program": "dft", "known_error": "In our tests of r²SCAN on nine mostly stiff crystals without moments, the gap's dE/d ln V was on average 1.0 eV from the measured one and its dE/dP 7 meV per GPa, though a soft crystal's error per GPa can be many times that."}, "notes": ["Its molecules, chains or layers are only weakly bound to one another, so the modulus, and any slope per GPa, is rough.", "The slopes leave out spin–orbit coupling, which can change them.", "The remaining notes are on the crystal's structure and ground state.", "Without spin–orbit coupling, the gap in r²SCAN+rVV10 of a halide of Tl or Pb is typically about 10% too narrow.", "With spin–orbit coupling a gap in r²SCAN+rVV10 is usually too narrow, so it needn't be nearer the real one than the gap without."], "caution": "Some of these results are doubtful; see the notes after them.", "values": {"gap_slope_with_pressure_meV_per_GPa": -197, "gap_slope_with_log_volume_eV": 3.33, "least_direct_gap_slope_with_log_volume_eV": 1.14, "hydrostatic_bulk_modulus_GPa": 16.9}, "structure": {"cell": {"a": 5.463, "c": 7.559}, "sites": [["Pb", "1a", 0, 0, 0], ["As", "2g", 0, 0.5, 0.265], ["F", "2g", 0, 0.5, 0.0258], ["F", "2g", 0, 0.5, 0.488], ["F", "8l", 0.2219, 0.2717, 0.2494]], "relaxed_in": "r²SCAN+rVV10", "starting_structure": "a calculated one, made by putting other elements into a structure from the Materials Project or the Crystallography Open Database and relaxing it with the learned potential PET-OMat"}, "ground_state": {"method": "r²SCAN+rVV10", "program": "dft", "energy_above_hull_meV_per_atom": 6, "band_gap_eV": 6.14, "band_gap_with_spin_orbit_eV": 5.75, "magnetic_order": "none"}, "notes_on_the_results": {"notes": ["With 2% less and more volume (steps of 0.02 in ln V), and the shape and atoms relaxed, the pressure changes by +0.38 and −0.30 GPa, which is a bulk modulus of 16.9 GPa. Each 1% of volume changes a by 0.29% and c by 0.42%.", "The r²SCAN+rVV10 gap changes by −70 meV when squeezed and by +63 meV when stretched, so dE/d ln V is 3.33 eV and dE/dP is −197.5 meV per GPa.", "The least direct gap changes by −22 meV when squeezed and by +23 meV when stretched, so its dE/d ln V is 1.14 eV and its dE/dP is −67.4 meV per GPa.", "Its elastic constants didn't settle whether the structure is mechanically stable, and these results are for it with its symmetry kept."]}, "run_times": {"this_property": ["r²SCAN+rVV10 relaxation in a fixed cell, 7 runs (15 atoms, 245 k-points): from 10 s (1 step) to 35 s (5 steps) on 16 vCPUs (Intel Xeon), summing to 2.3 min.", "r²SCAN+rVV10 single point with band energies, 3 runs (15 atoms, 36 k-points, bands at 30 k-points): 15 to 21 s each on 4 vCPUs (Intel Xeon), summing to 56 s.", "Together these used 41 vCPU-minutes."]}}